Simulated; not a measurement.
{"title": "Selective deposition: MoO₂Cl₂ [dichlorodioxomolybdenum] on a layer of the inhibitor SiMe₂(NMe₂)₂ [bis(dimethylamino)dimethylsilane] on bare W(110)", "layer": {"each_molecule_binds_by": "SiMe₂(NMe₂)₂ → SiC₄H₁₂N* + C₂H₆N*", "molecules_in_the_full_cell": 2, "molecules_per_nm2": 1.3, "note": "The layer is taken as given here, whether or not it would form and last at a process's temperature."}, "notation": "A star marks what is bound to the surface, and an inhibitor's group is written as its formula in square brackets.", "series": [{"series": "Selective deposition: MoO₂Cl₂ [dichlorodioxomolybdenum] on a layer of SiMe₂(NMe₂)₂ [bis(dimethylamino)dimethylsilane] on each surface", "what_changes": "the surface"}, {"series": "Selective deposition: each precursor on a layer of SiMe₂(NMe₂)₂ [bis(dimethylamino)dimethylsilane] on bare W(110)", "what_changes": "the precursor"}, {"series": "Selective deposition: MoO₂Cl₂ [dichlorodioxomolybdenum] on a layer of each inhibitor on bare W(110)", "what_changes": "the inhibitor"}], "method": {"slab": "The slab was cut from the bulk crystal, with 4 atomic layers. The lowest 2 are held at the bulk's places. Its pattern was then repeated in a wider cell. Learned potentials proposed the layer's packing. For this record DFT relaxed all but the 42 held atoms of the slab's 138 (W₈₄Si₂C₁₂H₃₆N₄), in a periodic cell of 12.94 by 12.94 Å at 118° (1.48 nm²) that is 27.5 Å high. Those atoms and that height are the full layer's.", "dft": "Plane-wave PAW DFT, with a cutoff of 540 eV (around which the plane waves fade out), a 2×2 mesh of k-points shifted from Γ by 0.5 and 0.5 of a step, Gaussian smearing of 0.2 eV and a dipole correction. Each gas is one molecule in a box, at the same cutoff. Structures were converged on r²SCAN+rVV10's own forces, to 0.05 eV/Å, or at worst 0.1, unless a doubt says otherwise, by our optimiser, in which a learned potential only chooses the next point. Each energy is then a single point with a search for lower electronic states, magnetic ones included. The values in optB88-vdW and rev-vdW-DF2 are such single points on r²SCAN+rVV10's structures, and not those methods' own minima or saddles.", "search": "The structures were proposed by the potential PET-MAD (PET-MAD-S 1.6, learned from r²SCAN without spin), with D3(BJ) added. For binding, the whole precursor was dropped on the layer from up to 32 starts, and the lowest were briefly annealed with the layer. A reaction's own start counts as bound too, unless the potential's way in to it has a hump that would hinder it. A lower start behind such a hump is noted, or listed as a reaction if it binds by over 1.8 eV. Each search's energies count from the lowest, in DFT, of a few forms of the layer alone, among them any lower one that it had itself made. These reactions were searched, unless a note says otherwise: the sort that is fastest on the clean face and up to two others, at the roomiest places that the layer leaves, and the likeliest of a few sorts of attack on the inhibitor. For each, the precursor was lowered into the layer from up to 32 starts, held with its bonds half made, and annealed. The lowest structures were climbed to saddles, or scanned along those bonds. Where the top was low, the precursor was also drawn back out by stages, to look for a higher point on its way in. DFT then converged the best path's top and its products, but didn't follow the path between them. A saddle has a negative curvature in DFT along the reacting bonds, and may have soft unstable motions besides. Where none was reached, the top is a structure that springs held, without the springs' energy, which can lie above or below the true saddle. Where the way in has a top too, the values are for the one whose free energy at 500 K is estimated to be higher, and each rate takes whichever is higher by its own method and temperature. A second learned potential also annealed some of the best structures, and its structure is used where DFT found that clearly lower. A lower pose or path, or another reaction altogether, may exist.", "states": "All of these are r²SCAN+rVV10's, unless a key names another method. An atom's number is its place in the cell, and a bonded neighbour is any atom within about 1.3 times the sum of the covalent radii, which at a saddle can be a mere contact. Energies count from the surface before the step, with any arriving gas far away. The dipole is the whole cell's, and is positive where its positive end is on top. The room above a site is the mean distance to the inhibitors' nearest heavy atom from points 1.5, 3 and 4.5 Å above it, each counted up to 6 Å. Positions are those of the precursor and the atoms that hold it, with the vacuum along +z.", "rates": "Rates are by transition-state theory, from each named method's energies on r²SCAN+rVV10's structures, with a value for each temperature. The spread is the range of the methods' logarithms. rev-vdW-DF2 and optB88-vdW are close kin, so their agreement shows little. Gases are ideal, with their translation, rigid rotation, symmetry number and spin. Vibrations from the clean face are r²SCAN+rVV10's harmonic ones for the same sort of state without the inhibitor, so they leave out any entropy that crowding takes. Estimated vibrations come from a rule of ours, which turns a gas's rigid motions into soft vibrations and is fitted to calculated ones, so their prefactors are only typical ones. On 919 calculated states, most of them outside that fit, it misses the free energy's thermal part by 12% on average (about 13-fold in a rate at 280 °C), and by far more with bulky ligands, so it's shifted to match a like calculated state where there is one. Every site is taken to cover 0.2 nm², to match the calculated one, to ignore its neighbours and to trap each molecule that strikes it while it's empty. Desorption follows from that by detailed balance. “At once” marks a constant over kT/h, about 10¹³ s⁻¹, where this theory fails and no spread is given. A reaction's rate is how fast an unreacted site is converted for good, if that were its only reaction. A product can fall back until its by-product leaves, or until a further step uses it up, which is assumed to take a second. Only the time that a site spends unreacted is counted, so a rate can exceed that step's. A reaction with no barrier, whose product lies below the bound molecule, is taken straight from the gas, with no wait as that molecule, so its rate is an upper limit. The rate includes the wait for a molecule, so it can't exceed the collisions, and methods that all reach that limit may still differ on the barrier. Tunnelling, other conformers and a weakly bound molecule's free gliding are left out, so the spread isn't the whole error. These are single steps on an ideal face, and not rates of growth."}, "known_errors": ["This method's transition states missed our check against measurements: r²SCAN+rVV10 put 18 of 19, mostly of small molecules on silicon and metals, lower against the gas than experiments do, and was off by 0.38 eV on average (76% of their mean size, or 3.7 decades in a rate at 250 °C), and rev-vdW-DF2 by 0.30 eV (59%). A second check judged r²SCAN+rVV10's mean errors by pass marks that we fixed beforehand. Its measurements are mostly of small molecules, and its desorptions mostly of weakly bound ones, near 200 K. The 55 free-energy barriers to desorption from metals were 22% off, mostly too high, which passes, but is no better than guessing one value for all (rev-vdW-DF2 was 30% off, mostly too low, and misses). Without Au and Ag r²SCAN+rVV10's error is 32%, which would miss. The 31 on bare oxides and graphite were 18% off, which passes (rev-vdW-DF2 was 29% off, and misses). The 20 prefactors of desorption were 1.5 decades off, mostly too high, which only just passes, but is no better than guessing one value for all. The 16 free-energy barriers to a first reaction on metals were 26% off, mostly too low, which misses (rev-vdW-DF2 was 26% off, mostly too low, and misses). The 14 free-energy barriers to a layer's decomposition on metals were 51% off, mostly too high, which misses, and is no better than guessing one value for all (rev-vdW-DF2 was 50% off, and misses). The worst was four times too high, in a perfect layer that left its fragments no free site, and 3 more layers gave no value. The 10 chances that a precursor reacts at a collision were 4.2 decades off, too high in 8, which misses, and is no better than guessing one value for all (rev-vdW-DF2 was 4.0 decades off, too high in 8, and misses). About half of those references are our estimates from the dose that saturates a face, whereas the calculation is for its best site. The 12 chances that H₂ or CH₄ reacts at a collision with a metal were 1.6 decades off, too high in 12, which passes (rev-vdW-DF2 was 1.0 decades off, too high in 10, and passes). The 43 full layers' densities were 27% off, which misses. On metals the outcome was right for 42 of 43 molecules that react on heating, and 18 of 27 that leave whole, which misses. Another 5 of its slowest cases hadn't ended. No rate was checked for a precursor of Mo, Ru or Hf, on a native oxide, or for any precursor on a layer.", "The layer is one packing in a small periodic cell, on an ideal slab, and a missing molecule repeats in every cell. A real layer has a range of gaps, and boundaries and dirt, and can spread aside to make room. A co-reactant can also change it, as by hydrolysing a silane's remaining ligands. So these numbers don't say whether a real film grows. No barrier in a layer has been checked against a measurement.", "Forty cases on layers were searched again, from another seed and with twice the effort. In r²SCAN+rVV10, 76 bound states moved by 0.06 eV on average (5% of the binding), and three were lower by 0.2 to 0.9 eV. 126 reactions' tops moved by 0.15 eV (13% of their mean distance from the gas's level): 12 were lower by 0.2 to 1.3 eV, and 14 higher by 0.2 to 1.0. So the fastest rate at 250 °C moved over a hundredfold on 17 of 75 faces. Both searches share their potentials and their rules for sites, and can miss the same path.", "Outside the rates, energies are electronic ones, extrapolated to no smearing, with no zero-point, thermal or entropy terms and no spin–orbit coupling. They hold for this slab and coverage, and the slab's size wasn't varied for this case.", "These are calculated steps on ideal slabs, and no forecast of whether or where a film grows, even where the methods agree. A rule that we built on such steps called 22 of 50 published cases of selective deposition rightly (44%), where always saying “no selectivity” gets 25."], "on_the_full_layer": {"the_layer_alone": {"room_above_the_roomiest_site_Å": 2.9, "work_function_eV": 3.09, "dipole_e_Å": 1.61}, "binding": {"value": {"quantity": "adsorption energy of the whole precursor, which is negative where it binds", "eV": {"r²SCAN+rVV10": -3.56, "optB88-vdW": -2.95, "rev-vdW-DF2": -2.92}, "agreement": "The slab's 3 methods with dispersion agree on the sign, and span 0.64 eV, or 18% of r²SCAN+rVV10's value."}, "held_by": "bonding of its Mo to the face's W, bonding of its O to the face's W and bonding of its Cl to the face's W", "shortest_distances_Å": {"its O to the face's W": 2.08, "its Mo to the face's W": 2.5}, "height_of_its_Mo_above_the_undisturbed_layer's_highest_heavy_atom_Å": -1.5, "bader_charge_of_the_bound_molecule_e": -2.35}, "reactions": [{"sort": "scission of its Mo–Cl bond", "equation": "MoO₂Cl₂ → MoO₂Cl* + Cl*", "outcome": "No barrier to the change of bonds was calculated, since in the learned potential this path's top lay over 0.4 eV under the gas, and the precursor didn't stay whole at its start.", "doubts": ["Some of these results are doubtful; see the notes after them."], "values": [{"quantity": "reaction energy with all the products on the surface, from the layer and the gas apart", "eV": {"r²SCAN+rVV10": -4.53, "optB88-vdW": -3.75, "rev-vdW-DF2": -3.83}, "agreement": "The slab's 3 methods with dispersion agree on the sign, and span 0.78 eV, or 17% of r²SCAN+rVV10's value."}], "states": [{"state": "the products on the surface", "energy_eV": -4.53, "lengths_Å": {"Mo139–Cl142": 3.83, "Mo139–W79": 2.67, "Cl142–W79": 2.45}, "height_of_its_Mo_above_the_undisturbed_layer's_highest_heavy_atom_Å": -1.9, "bonded_neighbours_Å": {"W79": "O140 2.15, Cl142 2.45, Mo139 2.67, 10 W at 2.70 to 3.29", "Mo139": "O141 2.19, O140 2.29, Cl143 2.41, W70 2.47, W74 2.54, W79 2.67, W69 2.80", "Cl142": "W79 2.45, W80 2.55, W83 2.61"}, "bader_charges_e": {"W79": 0.49, "Mo139": 0.77, "Cl142": -0.64}, "work_function_eV": 3.68, "dipole_e_Å": 1.12}], "positions_Å": {"the products on the surface": "W65 2.15 6.52 12.64; W69 4.83 4.98 12.71; W70 4.56 7.80 12.58; W74 7.49 5.83 12.74; W78 9.91 7.12 12.80; W79 7.12 8.63 12.81; W80 6.97 11.49 12.63; W83 9.67 9.95 12.61; Mo139 5.92 6.89 14.44; O140 8.15 7.24 14.09; O141 3.82 6.43 13.97; Cl142 7.94 10.14 14.56; Cl143 5.72 7.06 16.83"}, "notes_on_the_results": {"doubts": ["Bonds that the equation doesn't show have changed in the products on the surface (Mo139–O140 and Mo139–O141 parted), and its energy includes that."]}}], "not_searched": ["No further reaction was searched, since in the learned potential the precursor reacts freely with the face itself."], "note_on_the_rates": "The bound precursor hardly leaves at these temperatures, so its metal is taken up however slowly it then reacts.", "rates": {"celsius": [250, 400, 550], "gas_pressure_Pa": 10, "log10_collisions_with_a_site_per_second": [4.2, 4.2, 4.1], "the_whole_molecule": {"vibrations": "estimated", "entropy_of_adsorption_J_per_mol_K_at_400_C_and_1_bar": -193, "desorption": {"log10_prefactor_per_second_at_400_C": 18.0, "arrhenius_activation_energy_eV_at_400_C": {"r²SCAN+rVV10": 3.43, "rev-vdW-DF2": 2.79, "optB88-vdW": 2.82}, "log10_rate_constant_per_second": {"r²SCAN+rVV10": [-15.1, -7.7, -3.0], "rev-vdW-DF2": [-8.9, -2.9, 0.9], "optB88-vdW": [-9.2, -3.1, 0.7], "spread": [6.2, 4.8, 3.9]}}, "log10_share_of_sites_taken_if_it_did_not_react": {"r²SCAN+rVV10": [0.0, 0.0, 0.0], "rev-vdW-DF2": [0.0, 0.0, 0.0], "optB88-vdW": [0.0, 0.0, 0.0], "spread": [0.0, 0.0, 0.0]}}, "reactions": [{"equation": "MoO₂Cl₂ → MoO₂Cl* + Cl*", "note": "No barrier was found on the path to its product, so its rate is an upper limit.", "vibrations": "from the clean face and estimated", "log10_chance_that_a_colliding_molecule_reacts_before_it_leaves": {"r²SCAN+rVV10": [0.0, 0.0, 0.0], "rev-vdW-DF2": [0.0, 0.0, 0.0], "optB88-vdW": [0.0, 0.0, 0.0], "spread": [0.0, 0.0, 0.0]}, "log10_rate_per_site_per_second": {"r²SCAN+rVV10": [4.2, 4.2, 4.1], "rev-vdW-DF2": [4.2, 4.2, 4.1], "optB88-vdW": [4.2, 4.2, 4.1], "spread": [0.0, 0.0, 0.0]}}]}}, "on_the_layer_with_one_molecule_missing": {"the_layer_alone": {"room_above_the_roomiest_site_Å": 4.9, "work_function_eV": 3.68, "dipole_e_Å": 1.12}, "binding": {"value": {"quantity": "adsorption energy of the whole precursor, which is negative where it binds", "eV": {"r²SCAN+rVV10": -4.54, "optB88-vdW": -4.01, "rev-vdW-DF2": -4.0}, "agreement": "The slab's 3 methods with dispersion agree on the sign, and span 0.54 eV, or 12% of r²SCAN+rVV10's value."}, "held_by": "bonding of its Mo to the face's W, bonding of its O to the face's W and bonding of its Cl to the face's W", "shortest_distances_Å": {"its O to the face's W": 1.95, "its Mo to the face's W": 2.55}, "height_of_its_Mo_above_the_undisturbed_layer's_highest_heavy_atom_Å": -1.4, "bader_charge_of_the_bound_molecule_e": -1.92}, "reactions": [{"sort": "scission of its Mo–Cl bond", "equation": "MoO₂Cl₂ → MoO₂Cl* + Cl*", "outcome": "The learned potential found no barrier to the change of bonds, and DFT didn't test that.", "values": [{"quantity": "reaction energy with all the products on the surface, from the layer and the gas apart", "eV": {"r²SCAN+rVV10": -5.58, "optB88-vdW": -4.91, "rev-vdW-DF2": -4.93}, "agreement": "The slab's 3 methods with dispersion agree on the sign, and span 0.67 eV, or 12% of r²SCAN+rVV10's value."}], "states": [{"state": "the products on the surface", "energy_eV": -5.58, "lengths_Å": {"Mo112–Cl115": 4.6, "Cl115–W64": 3.93}, "height_of_its_Mo_above_the_undisturbed_layer's_highest_heavy_atom_Å": -1.5, "bonded_neighbours_Å": {"W64": "Mo112 2.43, 10 W at 2.69 to 3.22", "Mo112": "O113 1.90, O114 1.91, Cl116 2.30, W64 2.43, W82 2.80, W65 3.05, W81 3.06", "Cl115": "W68 2.49, W84 2.58, W67 2.60"}, "bader_charges_e": {"W64": -0.01, "Mo112": 1.28, "Cl115": -0.65}, "work_function_eV": 3.87, "dipole_e_Å": 0.97}], "positions_Å": {"the products on the surface": "W64 2.36 3.79 12.63; W65 2.14 6.62 12.72; W67 5.19 -0.57 12.66; W68 5.03 2.25 12.60; W81 -0.21 2.70 12.74; W82 -0.40 5.46 12.72; W84 2.49 1.04 12.67; Mo112 1.30 4.47 14.71; O113 -0.45 3.81 14.43; O114 0.95 6.31 14.36; Cl115 4.23 0.93 14.56; Cl116 2.65 3.85 16.48"}}, {"sort": "the reaction of a pose as DFT relaxed it", "equation": "MoO₂Cl₂ → its products* (Mo–Cl parted)", "outcome": "A pose that the learned potential had reached from the gas, with springs keeping the precursor whole, reacted as DFT relaxed it. No barrier before that pose was searched for.", "values": [{"quantity": "reaction energy with all the products on the surface, from the layer and the gas apart", "eV": {"r²SCAN+rVV10": -5.42, "optB88-vdW": -4.82, "rev-vdW-DF2": -4.86}, "agreement": "The slab's 3 methods with dispersion agree on the sign, and span 0.60 eV, or 11% of r²SCAN+rVV10's value."}], "states": [{"state": "the products on the surface", "energy_eV": -5.42, "height_of_its_Mo_above_the_undisturbed_layer's_highest_heavy_atom_Å": -1.5, "bonded_neighbours_Å": {"Mo112": "O114 1.86, O113 1.86, Cl115 2.40, W67 2.62, W84 2.65, W83 2.82, W68 3.11"}, "bader_charges_e": {"Mo112": 1.28}, "work_function_eV": 3.73, "dipole_e_Å": 1.08}]}], "not_searched": ["No further reaction was searched, since in the learned potential the precursor reacts freely with the face itself."], "note_on_the_rates": "The bound precursor hardly leaves at these temperatures, so its metal is taken up however slowly it then reacts.", "rates": {"celsius": [250, 400, 550], "gas_pressure_Pa": 10, "log10_collisions_with_a_site_per_second": [4.2, 4.2, 4.1], "the_whole_molecule": {"vibrations": "estimated", "entropy_of_adsorption_J_per_mol_K_at_400_C_and_1_bar": -193, "desorption": {"log10_prefactor_per_second_at_400_C": 18.0, "arrhenius_activation_energy_eV_at_400_C": {"r²SCAN+rVV10": 4.41, "rev-vdW-DF2": 3.88, "optB88-vdW": 3.89}, "log10_rate_constant_per_second": {"r²SCAN+rVV10": [-24.6, -15.0, -9.0], "rev-vdW-DF2": [-19.4, -11.0, -5.8], "optB88-vdW": [-19.5, -11.1, -5.8], "spread": [5.2, 4.0, 3.2]}}, "log10_share_of_sites_taken_if_it_did_not_react": {"r²SCAN+rVV10": [0.0, 0.0, 0.0], "rev-vdW-DF2": [0.0, 0.0, 0.0], "optB88-vdW": [0.0, 0.0, 0.0], "spread": [0.0, 0.0, 0.0]}}, "reactions": [{"equation": "MoO₂Cl₂ → MoO₂Cl* + Cl*", "note": "No barrier was found on the path to its product, so its rate is an upper limit.", "vibrations": "from the clean face and estimated", "log10_chance_that_a_colliding_molecule_reacts_before_it_leaves": {"r²SCAN+rVV10": [0.0, 0.0, 0.0], "rev-vdW-DF2": [0.0, 0.0, 0.0], "optB88-vdW": [0.0, 0.0, 0.0], "spread": [0.0, 0.0, 0.0]}, "log10_rate_per_site_per_second_if_it_were_the_only_reaction": {"r²SCAN+rVV10": [4.2, 4.2, 4.1], "rev-vdW-DF2": [4.2, 4.2, 4.1], "optB88-vdW": [4.2, 4.2, 4.1], "spread": [0.0, 0.0, 0.0]}}, {"equation": "MoO₂Cl₂ → its products* (Mo–Cl parted)", "note": "No barrier was found on the path to its product, so its rate is an upper limit.", "vibrations": "estimated", "log10_rate_per_site_per_second_if_it_were_the_only_reaction": {"r²SCAN+rVV10": [4.2, 4.2, 4.1], "rev-vdW-DF2": [4.2, 4.2, 4.1], "optB88-vdW": [4.2, 4.2, 4.1], "spread": [0.0, 0.0, 0.0]}}]}}, "run_times": ["annealing of the layer with the learned potential PET-MAD and D3(BJ), 2 runs (111 to 138 atoms): 245 to 352 s each on 16 vCPUs (AMD EPYC).", "search for the precursor's poses on the layer with the learned potential PET-MAD and D3(BJ), 2 runs (116 to 143 atoms): 434 to 443 s each on 16 vCPUs (AMD EPYC).", "search for the precursor's reaction in the layer with the learned potential PET-MAD and D3(BJ), 2 runs (116 to 143 atoms): 1,760 to 1,964 s each on 16 vCPUs (AMD EPYC).", "r²SCAN+rVV10 relaxation of a molecule in the DFT code, with the learned potential PET-MAD choosing the steps (5 atoms): 22 s on 8 vCPUs (AMD EPYC).", "r²SCAN+rVV10 single point of a molecule in the DFT code, with a search for lower electronic states (5 atoms): 33 s on 8 vCPUs (AMD EPYC).", "r²SCAN+rVV10 relaxation, with the learned potential PET-MAD choosing the steps, 9 runs (111 to 143 atoms): 84 to 508 s each on 16 vCPUs (AMD EPYC, Intel Xeon).", "anneals by molecular dynamics, and relaxations with a learned potential, and not DFT, 2 runs (116 to 143 atoms): 141 to 159 s each on one shared H100.", "r²SCAN+rVV10 single point, with a search for lower electronic states, 7 runs (111 to 143 atoms): 1,060 to 1,602 s each on 16 vCPUs (AMD EPYC, Intel Xeon).", "rev-vdW-DF2 single point, with a search for lower electronic states, 7 runs (111 to 143 atoms): 352 to 770 s each on 16 vCPUs (AMD EPYC, Intel Xeon).", "optB88-vdW single point, with a search for lower electronic states, 7 runs (111 to 143 atoms): 449 to 694 s each on 16 vCPUs (AMD EPYC, Intel Xeon).", "rev-vdW-DF2 single point of a molecule in the DFT code, with a search for lower electronic states (5 atoms): 16 s on 8 vCPUs (AMD EPYC).", "optB88-vdW single point of a molecule in the DFT code, with a search for lower electronic states (5 atoms): 15 s on 8 vCPUs (AMD EPYC)."]}